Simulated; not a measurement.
{"formula": "Sc2TaAg", "space_group": "P4/mmm", "property": "plasma frequency and Fermi velocity", "method": {"name": "r²SCAN", "program": "The DFT code and BoltzTraP2 26.3.1", "known_error": "In our tests on 28 metals, its plasma frequencies missed the measured ones by 13% in the median and were mostly too high, most of all in the magnets Fe and FeSn, at 1.7 and 2.6 times the measured."}, "notes": ["BoltzTraP2 interpolated the bands from 594 irreducible k-points. The sums over the Fermi surface are at 300 K, without spin–orbit coupling. The plasma frequency is Drude's, unscreened. All electrons are taken to have one mean free path λ, which isn't calculated. Correlations that make electrons heavier are left out."], "structure": {"cell": {"a": 3.104, "c": 8.304}, "sites": [["Sc", "2g", 0, 0, 0.2548], ["Ta", "1c", 0.5, 0.5, 0], ["Ag", "1d", 0.5, 0.5, 0.5]], "relaxed_in": "r²SCAN", "starting_structure": "a calculated one from the Alexandria database"}, "values": {"plasma_frequency_eV": 4.18, "rms_fermi_velocity_1e5_m_per_s": 3.67, "resistivity_times_mean_free_path_1e-16_ohm_m2": 11.1, "lowest_plasma_frequency_eV": 3.68, "highest_plasma_frequency_eV": 4.41, "resistivity_times_mean_free_path_along_best_axis_1e-16_ohm_m2": 10.1, "resistivity_times_mean_free_path_along_worst_axis_1e-16_ohm_m2": 13.7}, "ground_state": {"method": "r²SCAN", "program": "dft", "energy_above_hull_meV_per_atom": 114, "magnetic_order": "none"}, "notes_on_the_results": {"notes": ["The plasma frequency is 4.41 eV in the ab plane and 3.68 along c, with a root mean square of 4.18. On their own k-mesh, these sums have 0.99 states per eV and atom at the Fermi level.", "The resistivity times λ is 10.1 × 10⁻¹⁶ Ω m² in the ab plane and 13.7 along c, with a harmonic mean of 11.1."]}, "run_times": {"this_property": ["r²SCAN single point with band energies, 5 runs (4 atoms, 588 k-points): from 7 s (bands at 320 k-points) to 19 s (bands at 594 k-points) on 4 vCPUs, summing to 55 s.", "BoltzTraP2, band interpolation and Boltzmann transport, 3 runs (4 atoms, 4 bands): from 4 s (243 irreducible k-points) to 7 s (594 irreducible k-points) on 4 vCPUs (AMD EPYC), summing to 16 s.", "Together these used 4.7 vCPU-minutes."]}}